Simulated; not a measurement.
{"formula": "Fe2TiGe", "space_group": "Fm-3m", "property": "refractive index and optical absorption", "method": {"name": "r²SCAN by independent particles, moved to HSE06's gap, without excitons, local fields, phonons or spin–orbit coupling", "program": "dft"}, "notes": ["The onsets share the error of HSE06's gap. In our tests on eight compounds of Cr, Fe, Co or Ni without moments, HSE06's gap was always wider than the measured one, by 0.5 to 2.3 eV, about as much as it lay above plain r²SCAN's.", "The remaining notes are on the crystal's structure and ground state.", "r²SCAN puts the magnetic metals Cr, Fe and Co too low in energy beside many of their compounds, so one that has been made can seem unstable, most of all where that element is among its competing phases.", "In an intermetallic compound, boride, carbide or silicide of a transition metal, the gap in r²SCAN can be too wide as well as too narrow."], "caution": "Some of these results are doubtful; see the notes after them.", "values": {"refractive_index_at_long_wavelengths": 4.42, "electronic_permittivity": 19.5, "refractive_index_at_589_nm": 5.32, "abbe_number": null, "onset_of_direct_absorption_at_1_per_μm_eV": 1.79, "onset_above_band_gap_eV": 0.02, "onset_of_direct_absorption_at_10_per_μm_eV": 2.17, "direct_absorption_at_589_nm_per_μm": 9.4, "efficiency_of_an_ideal_solar_cell_0.5_μm_thick_by_direct_absorption_percent": 26.9}, "structure": {"cell": {"a": 5.735}, "sites": [["Fe", "8c", 0.25, 0.25, 0.25], ["Ti", "4a", 0, 0, 0], ["Ge", "4b", 0.5, 0.5, 0.5]], "relaxed_in": "r²SCAN", "starting_structure": "a calculated one from the Open Quantum Materials Database"}, "ground_state": {"method": "r²SCAN", "program": "dft", "energy_above_hull_meV_per_atom": 95, "magnetic_order": "none"}, "notes_on_the_results": {"notes": ["The shift to HSE06's gap, of 1.23 eV, is probably set by d or f levels. It would then be false for the other transitions, and this spectrum far from the real one.", "Every transition is moved up by 1.23 eV, which makes the least direct gap 1.79 eV, as in HSE06. That is also its band gap, to within 0.02 eV.", "The transition across r²SCAN's least direct gap, at Γ, is weak: its Kane energy 2|p|²/m is 0.99 eV, as a mean over polarisations. Several states lie at each end, and the Kane energy is summed over those at one end. The first transition at that point whose mean Kane energy is 1 eV or more lies 1.60 eV higher.", "Up to 9 eV, the mean ε₂, smoothed by 0.1 eV, has peaks of 40 at 3.6 eV and 7.6 at 8.7 eV.", "Light of 589 nm lies above the direct gap, so the index there is the real part of a complex one, which we haven't tested and which can change fast with the wavelength. The index rises by 0.2404 from 656 to 486 nm, for an Abbe number of 18.0, which doesn't count, since the crystal absorbs at or near those wavelengths.", "Sunlight (AM1.5G) offers 20.4 mA/cm² above the band gap of 1.77 eV, of which a film 500 nm thick on a mirror, with no reflection at its front, absorbs 19.9. With only the radiative loss of a perfect absorber with that gap, a film's efficiency would be 26.9%. That is as uncertain as the absorption near the edge.", "The shift exceeds the gap that it corrects, so the strength of the absorption near the edge is uncertain."], "on_the_method": {"known_error": "In our test on pyrite, in which so large a shift was set by d levels, this method put the edge of absorption over 1 eV too high."}}, "run_times": {"this_property": ["HSE06 single point with band energies (4 atoms, 7×7×7 k-mesh, bands at 2 k-points): 8 s on 16 vCPUs (AMD EPYC).", "r²SCAN single point with independent-particle optics (4 atoms, 9×9×9 k-mesh, 56 bands, k·p interpolation between the k-points): 25 s on 4 vCPUs (AMD EPYC).", "r²SCAN single point with independent-particle optics (4 atoms, 9×9×9 k-mesh, 1 k-point for the optics, 21 empty bands): 6 s on 4 vCPUs (AMD EPYC).", "Together these used 4.2 vCPU-minutes."]}}